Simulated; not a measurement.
{"formula": "Cs8Ta6O19", "space_group": "I4/m", "property": "refractive index and optical absorption", "method": {"name": "r²SCAN by independent particles, moved to HSE06's gap, without excitons, local fields, phonons or spin–orbit coupling", "program": "dft", "known_error": "In our tests on 54 crystals with direct gaps over 1.2 eV, it missed the refractive index measured below the gap by 3% on average, while Abbe numbers were about a quarter too high, and absorption near the edge was often only half the measured."}, "notes": ["The onsets share the error of HSE06's gap. In our tests on 35 oxides of early transition metals to which it gave over 4 eV, HSE06's gap was always wider than the measured one, mostly an edge of absorption, by 1.0 eV on average.", "The remaining notes are on the crystal's structure and ground state.", "In a wide-gap oxide of Ti, V, Nb, Ta, Mo or W, the gap in r²SCAN is typically 0 to 15% below the measured edge of absorption, by our tests."], "values": {"refractive_index_at_long_wavelengths": 1.8, "electronic_permittivity": 3.23, "refractive_index_at_589_nm": 1.83, "birefringence_at_long_wavelengths": 0.0, "birefringence_at_589_nm": 0.0, "abbe_number": 38, "onset_of_direct_absorption_at_1_per_μm_eV": 5.5, "onset_above_band_gap_eV": 0.47, "onset_of_direct_absorption_at_10_per_μm_eV": 5.62, "direct_absorption_at_589_nm_per_μm": 0, "efficiency_of_an_ideal_solar_cell_0.5_μm_thick_by_direct_absorption_percent": 0.0}, "structure": {"cell": {"a": 9.955, "c": 14.011}, "sites": [["Cs", "16i", 0.0819, 0.2842, 0.3511], ["Ta", "4e", 0, 0, 0.167], ["Ta", "8h", 0.108, 0.2125, 0], ["O", "2a", 0, 0, 0], ["O", "4e", 0, 0, 0.2966], ["O", "8h", 0.0826, 0.7377, 0], ["O", "8h", 0.2039, 0.3671, 0], ["O", "16i", 0.0913, 0.1745, 0.1395]], "relaxed_in": "r²SCAN", "starting_structure": "a measured one from the Crystallography Open Database"}, "ground_state": {"method": "r²SCAN", "program": "dft", "energy_above_hull_meV_per_atom": 0, "magnetic_order": "none"}, "notes_on_the_results": {"notes": ["Every transition is moved up by 0.84 eV, which makes the least direct gap 5.03 eV, as in HSE06. That is also its band gap.", "The transition across r²SCAN's least direct gap, at Γ, is forbidden or nearly so: its Kane energy 2|p|²/m is under 0.01 eV. The first transition at that point whose mean Kane energy is 1 eV or more lies 0.60 eV higher.", "Direct absorption that is under 1 per μm, but can still matter in a thick piece, begins at the least direct gap of 5.03 eV.", "Some polarisation reaches 1 per μm at 5.47 eV, and at 5.63 eV all of them do, a spread of 0.16 eV. By axis, it is first reached at 5.47 eV across c and 5.63 eV along c.", "Up to 12 eV, the mean ε₂, smoothed by 0.1 eV, has 5 peaks, of which the lowest in energy and the most prominent are 2.7 at 5.8 eV, 5.4 at 7.2 eV, 3.9 at 8.5 eV and 2.8 at 10.2 eV."]}, "run_times": {"this_property": ["HSE06 single point with band energies (33 atoms, 2×2×2 k-mesh, bands at 1 k-point): 19 s on 16 vCPUs (AMD EPYC).", "r²SCAN single point with independent-particle optics (33 atoms, 3×3×3 k-mesh, 293 bands, k·p interpolation between the k-points): 1.7 min on 4 vCPUs (AMD EPYC).", "r²SCAN single point with independent-particle optics (33 atoms, 3×3×3 k-mesh, 1 k-point for the optics, 99 empty bands): 36 s on 4 vCPUs (AMD EPYC).", "Together these used 14 vCPU-minutes."]}}